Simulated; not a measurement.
{"formula": "Ti3RhIr2", "space_group": "Cmmm", "property": "Bader charges", "method": {"name": "r²SCAN, with Bader's analysis of the density", "program": "our DFT code", "known_error": "In our tests on over 100 crystals, our DFT code's and VASP's mean charges of an element differed by 0.01 e in the median, and by about 0.3 e at most, in perchlorates, where our DFT code's match a calculation with all the electrons."}, "notes": ["Sites are numbered by element in the order of the structure's list, and are given only where an element's atoms differ by 0.05 e or more.", "A Bader charge is not an oxidation state: in a salt it's usually smaller, and in an alloy it also counts how the atoms share the space.", "Our own script averages the atoms' charges, and gives any maximum of the density on a bond between two like atoms of a non-metal or metalloid to those atoms.", "Electrons between the atoms, as in an electride, count as an atom's unless the density has a maximum there.", "The values leave out spin–orbit coupling."], "structure": {"cell": {"a": 4.143, "b": 12.43, "c": 6.901}, "sites": [["Ti", "4k", 0, 0, 0.2491], ["Ti", "8n", 0, 0.3336, 0.2495], ["Rh", "4i", 0, 0.1676, 0], ["Ir", "2b", 0.5, 0, 0], ["Ir", "2c", 0.5, 0, 0.5], ["Ir", "4j", 0, 0.1665, 0.5]], "relaxed_in": "r²SCAN", "starting_structure": "a calculated one from the Alexandria database"}, "values": {"mean_charges_e": {"Ti": 1.51, "Rh": -1.27, "Ir": -1.63}, "charges_of_unlike_sites_e": {"Ir1": -1.78, "Ir2": -1.52, "Ir3": -1.6}, "mean_basin_volumes_Å3": {"Ti": 9.1, "Rh": 19.1, "Ir": 21.2}}, "ground_state": {"method": "r²SCAN", "program": "our DFT code", "energy_above_hull_meV_per_atom": 26, "magnetic_order": "none"}, "run_times": {"this_property": ["Our DFT code, r²SCAN single point with Bader charges (12 atoms, 480 k-points): 49 s on 4 vCPUs (AMD EPYC)."]}}